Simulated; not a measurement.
{"formula": "KFeP2O7", "space_group": "P2_1/c", "property": "band gap and magnetic moments under pressure", "method": {"name": "r²SCAN+U (U = 2.5 eV on Fe), from cells of slightly less and more volume with the shape and atoms relaxed, at 0 K", "program": "dft", "known_error": "In our tests of r²SCAN on nine mostly stiff crystals without moments, the gap's dE/d ln V was on average 1.0 eV from the measured one and its dE/dP 7 meV per GPa, though a soft crystal's error per GPa can be many times that, and those tests say nothing of a magnet's slopes."}, "notes": ["The remaining notes are on the crystal's structure and ground state.", "In our tests on oxides, the gap in r²SCAN with a U missed measured ones by 0.5 eV on average, and was about as often too wide as too narrow.", "r²SCAN+U can choose the wrong magnetic order, or give one to a crystal that really has none."], "caution": "Some of these results are doubtful; see the notes after them.", "structure": {"cell": {"a": 7.361, "b": 10.065, "c": 8.238, "beta": 106.59}, "sites": [["K", "4e", 0.1758, 0.1776, 0.0539], ["Fe", "4e", 0.2355, 0.5993, 0.2607], ["P", "4e", 0.1333, 0.5967, 0.8304], ["P", "4e", 0.4426, 0.6381, 0.6918], ["O", "4e", 0.0025, 0.0065, 0.2218], ["O", "4e", 0.0798, 0.7341, 0.7538], ["O", "4e", 0.1428, 0.5911, 0.0141], ["O", "4e", 0.3206, 0.6074, 0.5144], ["O", "4e", 0.3421, 0.562, 0.8164], ["O", "4e", 0.3588, 0.0808, 0.7677], ["O", "4e", 0.4533, 0.7155, 0.2416]], "relaxed_in": "r²SCAN+U (U = 2.5 eV on Fe)", "starting_structure": "a measured one from the Crystallography Open Database"}, "values": {"gap_slope_with_pressure_meV_per_GPa": 30.6, "gap_slope_with_log_volume_eV": -1.68, "least_direct_gap_slope_with_log_volume_eV": -1.52, "log_moment_slope_with_log_volume": 0.0, "hydrostatic_bulk_modulus_GPa": 55.0}, "ground_state": {"method": "r²SCAN+U", "program": "dft", "energy_above_hull_meV_per_atom": 0, "band_gap_eV": 2.88, "magnetic_order": "antiferromagnetic"}, "notes_on_the_results": {"notes": ["With 2% less and more volume (steps of 0.02 in ln V), and the shape and atoms relaxed, in the same magnetic order, the pressure changes by +1.14 and −1.06 GPa, which is a bulk modulus of 55.0 GPa. Each 1% of volume changes a by 0.51%, b by 0.26% and c by 0.27%, and the angles too.", "The r²SCAN+U gap changes by +32 meV when squeezed and by −36 meV when stretched, so dE/d ln V is −1.68 eV and dE/dP is 30.6 meV per GPa.", "The least direct gap changes by +29 meV when squeezed and by −32 meV when stretched, so its dE/d ln V is −1.52 eV and its dE/dP is 27.6 meV per GPa.", "The integral of the spin density's size, which is 0.45 μB per atom, changes by −0.01% when squeezed and by +0.01% when stretched, so d ln m/d ln V is 0.00.", "Its elastic constants didn't settle whether the structure is mechanically stable, and these results are for it with its symmetry kept."]}, "run_times": {"this_property": ["r²SCAN+U relaxation in a fixed cell, 7 runs (44 atoms, 72 k-points, spin-polarised): from 1.9 min (3 steps) to 3.4 min (7 steps) on 16 vCPUs (AMD EPYC), summing to 19 min.", "r²SCAN+U single point with band energies, 3 runs (44 atoms, 72 k-points, spin-polarised): from 62 s (bands at 40 k-points) to 88 s (bands at 52 k-points) on 16 vCPUs (AMD EPYC), summing to 3.9 min.", "Together these used 6.1 vCPU-hours."]}}